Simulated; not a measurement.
{"material": "amorphous Ca₅₀Si₅₀ oxynitride with 36% N", "family": "silicate glasses and oxynitrides", "design": {"base": "Si", "second": "Ca", "second_percent": 50, "third": null, "third_percent": 0, "fourth": null, "fourth_percent": 0, "nitrogen": 36}, "nominal_atomic_percent": {"Ca": 22.01, "N": 20.15, "O": 35.82, "Si": 22.01}, "method": "One cell of this glass, which learned potentials quenched from the melt and DFT then relaxed. One cell's values scatter about the glass's. Springs kept the hot anions from pairing. So fast a quench leaves more disorder than a real glass has, and the composition may really crystallise or unmix. VASP then calculated the cells in r²SCAN+rVV10 at one k-point, without spin. A cell counts as relaxed if no force is over 0.15 eV/Å. A learned potential proposes how the ions follow a strain or a field, and directions in which it slides are pinned. That can leave one cell's modulus a fifth too high. The moduli are Voigt's averages, an upper bound. Neighbours are counted within 1.32 times the cation's usual distance to its three nearest anions, and their means are over the cations. The mean bond length averages each kind of bond's median. The formation energy is from the elements' crystals and molecules, whose runs had their own cutoff and k-meshes, with no correction. The electrons' responses are plain r²SCAN's. The spectrum is of independent electrons on a finer mesh, with the empty bands raised by HSE06's shift. Tauc's line is fitted where α is 30,000 to 200,000 per cm, and no gap is given where it ends well below the cells' lowest transitions. The index is at 633 nm, from ε∞ in a finite field, with that spectrum's dispersion.", "check_against_measurements": {"summary": "Against measurements on dense films and bulk glasses of oxides and oxynitrides, this method's mean error, and its root-mean-square error in a change, were: density 1% low and 5% (45 cases); Young's modulus 18% low and 21% (29 cases); index 1% high and 3% (34 cases); dielectric constant κ 3% low and 37% (76 cases); Tauc gap 13% low and 23% (31 cases, and 1 with no value). Over amorphous materials of all sorts, they were 1% high and 2% for 50 bond lengths, and 1% high and 13% for 53 coordination numbers. No formation energy or thermal conductivity was compared.", "properties": {"density": {"bar": "met", "least_change_taken_as_resolved": "12%"}, "Young's modulus": {"bar": "missed, with an error in a change of 21% (23% among films), against a bar of 11% and 64% for predicting no change", "least_change_taken_as_resolved": "26%"}, "refractive index": {"bar": "missed, with an error in a change of 4.1% among films, against a bar of 3.5% and 19% for predicting no change", "least_change_taken_as_resolved": "7%"}, "dielectric constant κ": {"bar": "missed, with an error in a change of 37% (45% among films), against a bar of 15% and 90% for predicting no change", "least_change_taken_as_resolved": "57%"}, "Tauc gap": {"bar": "missed, with an error in a change of 23%, against a bar of 9% and 39% for predicting no change", "least_change_taken_as_resolved": "26%"}, "mean bond length": {"bar": "missed, with an error in a change of 2.7% among films, against a bar of 2% and 22% for predicting no change", "least_change_taken_as_resolved": "4%"}, "mean coordination number": {"bar": "missed, with an error in a change of 13% (15% among films), against a bar of 10% and 69% for predicting no change", "least_change_taken_as_resolved": "17%"}}}, "atoms_in_the_cell": {"Ca": 22, "N": 20, "O": 36, "Si": 22}, "density_g_per_cm3": 3.0, "youngs_modulus_gpa": 98.174, "mean_coordination": 5.045, "mean_bond_length_angstrom": 2.14, "formation_energy_ev_per_atom": -2.494, "static_dielectric_constant": 12.271, "refractive_index": 1.846, "tauc_gap_ev": 3.839, "bulk_modulus_gpa": 83.884, "shear_modulus_gpa": 37.616, "electronic_dielectric_constant": 3.309, "hse06_gap_between_levels_at_gamma_ev": 3.152, "failures": [], "structure_from_the_learned_potential": {"cubic_cell_side_angstrom": 10.954, "positions_angstrom": {"Ca": [[9.452, 1.383, 4.355], [1.659, 10.223, 10.544], [3.726, 10.778, 7.262], [3.736, 6.681, 1.391], [4.137, 9.948, 3.019], [10.094, 0.931, 8.589], [1.434, 4.229, 7.001], [3.897, 4.17, 4.343], [0.519, 9.82, 5.766], [6.769, 7.097, 9.216], [10.885, 8.849, 2.997], [8.816, 5.75, 0.784], [10.836, 1.997, 1.2], [7.541, 4.087, 6.351], [7.415, 10.017, 3.327], [1.013, 5.513, 3.067], [4.847, 4.404, 10.094], [5.113, 1.004, 10.754], [9.964, 7.173, 6.055], [2.697, 7.296, 8.766], [7.911, 9.867, 6.382], [6.24, 6.726, 3.829]], "N": [[9.13, 7.126, 8.798], [9.933, 7.855, 1.059], [1.112, 7.643, 4.815], [0.617, 8.34, 9.706], [9.446, 9.939, 4.557], [7.931, 9.744, 1.064], [7.097, 1.476, 6.098], [9.278, 9.824, 9.895], [6.166, 9.452, 10.296], [5.36, 1.699, 8.439], [0.082, 5.785, 10.488], [3.375, 2.497, 10.835], [2.69, 2.066, 7.942], [4.32, 4.313, 7.775], [2.031, 0.939, 5.294], [8.905, 3.178, 10.904], [1.603, 4.061, 1.289], [5.111, 7.089, 7.472], [4.489, 4.236, 1.911], [5.705, 8.503, 2.325]], "O": [[9.504, 4.49, 8.552], [7.627, 0.05, 8.437], [8.75, 3.471, 4.626], [7.04, 7.041, 0.474], [6.421, 2.63, 1.188], [7.425, 0.973, 10.685], [1.339, 3.764, 9.426], [1.193, 10.882, 7.63], [0.944, 1.332, 10.078], [5.89, 2.832, 3.863], [6.569, 8.27, 5.312], [7.2, 4.73, 2.722], [2.95, 2.186, 2.817], [10.771, 10.415, 1.181], [4.512, 2.232, 5.899], [5.538, 5.203, 5.516], [0.119, 2.237, 6.924], [5.581, 9.756, 7.06], [7.054, 4.749, 9.538], [1.753, 3.667, 4.661], [8.005, 2.576, 8.287], [9.804, 5.164, 2.747], [1.563, 7.381, 1.325], [3.818, 8.447, 5.427], [4.363, 7.595, 10.426], [0.385, 1.791, 3.299], [3.348, 6.431, 3.68], [3.464, 9.615, 9.112], [8.668, 1.546, 2.139], [3.028, 6.013, 6.193], [3.835, 10.12, 0.618], [9.987, 9.162, 7.371], [5.549, 0.268, 4.148], [0.424, 6.064, 7.665], [8.332, 5.968, 4.845], [2.867, 5.589, 10.36]], "Si": [[2.716, 7.201, 4.994], [10.035, 8.59, 8.908], [1.456, 1.329, 6.844], [3.089, 3.224, 1.458], [4.459, 9.188, 10.327], [4.611, 5.645, 6.791], [0.37, 7.406, 0.196], [9.555, 9.448, 0.641], [7.962, 2.088, 0.822], [8.637, 4.793, 3.759], [6.895, 1.401, 7.802], [10.298, 5.908, 8.878], [7.638, 10.374, 10.149], [2.142, 2.338, 9.627], [1.488, 4.81, 10.712], [8.321, 3.745, 9.431], [6.673, 8.545, 0.958], [5.988, 3.612, 2.418], [4.296, 2.656, 7.529], [1.743, 2.108, 4.066], [5.804, 1.596, 5.012], [5.311, 8.358, 6.344]]}}, "structure_relaxed_by_dft": {"cubic_cell_side_angstrom": 10.925, "positions_angstrom": {"Ca": [[9.428, 1.376, 4.336], [1.651, 10.212, 10.486], [3.704, 10.729, 7.202], [3.738, 6.677, 1.391], [4.078, 9.914, 3.009], [10.054, 0.945, 8.57], [1.462, 4.225, 6.995], [3.893, 4.162, 4.338], [0.507, 9.79, 5.761], [6.749, 7.085, 9.193], [10.895, 8.835, 2.989], [8.786, 5.742, 0.777], [10.811, 2.001, 1.2], [7.536, 4.08, 6.339], [7.388, 10.002, 3.318], [1.019, 5.5, 3.075], [4.833, 4.398, 10.085], [5.098, 0.997, 10.725], [9.938, 7.155, 6.023], [2.686, 7.26, 8.741], [7.903, 9.824, 6.371], [6.222, 6.713, 3.819]], "N": [[9.109, 7.115, 8.786], [9.905, 7.839, 1.074], [1.121, 7.631, 4.794], [0.62, 8.315, 9.692], [9.422, 9.897, 4.541], [7.905, 9.727, 1.055], [7.075, 1.455, 6.074], [9.272, 9.812, 9.878], [6.144, 9.43, 10.261], [5.35, 1.69, 8.421], [0.072, 5.77, 10.469], [3.363, 2.483, 10.807], [2.681, 2.046, 7.924], [4.279, 4.302, 7.769], [2.015, 0.92, 5.286], [8.888, 3.177, 10.875], [1.595, 4.044, 1.294], [5.096, 7.069, 7.465], [4.469, 4.233, 1.903], [5.673, 8.496, 2.323]], "O": [[9.483, 4.476, 8.512], [7.616, 0.033, 8.41], [8.698, 3.447, 4.596], [7.016, 7.027, 0.48], [6.396, 2.63, 1.166], [7.406, 0.977, 10.645], [1.341, 3.764, 9.396], [1.173, 10.844, 7.627], [0.922, 1.345, 10.056], [5.876, 2.822, 3.841], [6.568, 8.233, 5.314], [7.183, 4.727, 2.696], [2.949, 2.179, 2.824], [10.762, 10.398, 1.188], [4.494, 2.234, 5.881], [5.54, 5.175, 5.515], [0.112, 2.238, 6.915], [5.578, 9.741, 7.049], [7.035, 4.736, 9.489], [1.756, 3.663, 4.662], [7.996, 2.553, 8.259], [9.794, 5.121, 2.717], [1.565, 7.357, 1.339], [3.816, 8.44, 5.429], [4.361, 7.562, 10.382], [0.382, 1.799, 3.292], [3.373, 6.422, 3.677], [3.445, 9.582, 9.066], [8.633, 1.541, 2.136], [3.023, 5.998, 6.173], [3.807, 10.081, 0.606], [9.963, 9.131, 7.348], [5.503, 0.268, 4.123], [0.438, 6.059, 7.646], [8.325, 5.956, 4.812], [2.856, 5.58, 10.346]], "Si": [[2.724, 7.19, 4.985], [10.016, 8.577, 8.893], [1.444, 1.32, 6.838], [3.08, 3.21, 1.456], [4.445, 9.158, 10.282], [4.601, 5.624, 6.786], [0.366, 7.387, 0.208], [9.533, 9.433, 0.655], [7.939, 2.087, 0.814], [8.612, 4.772, 3.727], [6.877, 1.381, 7.776], [10.273, 5.892, 8.855], [7.625, 10.341, 10.128], [2.136, 2.332, 9.6], [1.474, 4.8, 10.695], [8.305, 3.728, 9.394], [6.642, 8.535, 0.955], [5.965, 3.61, 2.401], [4.282, 2.647, 7.517], [1.741, 2.102, 4.067], [5.781, 1.594, 4.99], [5.308, 8.333, 6.345]]}}, "run_times": ["melt and quench on the learned potential PET-MAD-S 1.6 (with VASP's single points, to correct its pressure), 6 runs (97 to 100 atoms): 3,757 to 4,689 s each on 4 vCPUs (Intel Xeon).", "r²SCAN+rVV10 relaxation in VASP, 6 runs (97 to 100 atoms): 319 to 2,034 s each on 16 vCPUs (AMD EPYC, Intel Xeon).", "r²SCAN response to a field in VASP, 4 runs (100 atoms): 1,502 to 2,848 s each on 16 vCPUs (AMD EPYC).", "r²SCAN+rVV10 force constants in VASP, 4 runs (100 atoms): 782 to 982 s each on 16 vCPUs (AMD EPYC).", "r²SCAN+rVV10 elastic constants in VASP, 6 runs (97 to 100 atoms): 698 to 1,500 s each on 16 vCPUs (AMD EPYC, Intel Xeon).", "HSE06 levels in VASP, 4 runs (100 atoms): 209 to 458 s each on 16 vCPUs (AMD EPYC, Intel Xeon).", "r²SCAN optical spectrum in VASP, 4 runs (100 atoms): 494 to 631 s each on 16 vCPUs (AMD EPYC)."]}